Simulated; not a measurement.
{"formula": "Ti12Nb6Ir", "space_group": "R-3", "property": "plasma frequency and Fermi velocity", "method": {"name": "r²SCAN", "program": "The DFT code and BoltzTraP2 26.3.1", "known_error": "In our tests on 28 metals, its plasma frequencies missed the measured ones by 13% in the median and were mostly too high, most of all in the magnets Fe and FeSn, at 1.7 and 2.6 times the measured."}, "notes": ["BoltzTraP2 interpolated the bands from 2300 irreducible k-points. The sums over the Fermi surface are at 300 K, without spin–orbit coupling. The plasma frequency is Drude's, unscreened. All electrons are taken to have one mean free path λ, which isn't calculated. Correlations that make electrons heavier are left out."], "values": {"plasma_frequency_eV": 1.78, "rms_fermi_velocity_1e5_m_per_s": 1.7, "resistivity_times_mean_free_path_1e-16_ohm_m2": 28.4, "lowest_plasma_frequency_eV": 1.51, "highest_plasma_frequency_eV": 1.9, "resistivity_times_mean_free_path_along_best_axis_1e-16_ohm_m2": 25.2, "resistivity_times_mean_free_path_along_worst_axis_1e-16_ohm_m2": 38.2}, "structure": {"cell": {"a": 9.754, "c": 12.163}, "sites": [["Ti", "18f", 0.0317, 0.1816, 0.8042], ["Ti", "18f", 0.0591, 0.8505, 0.4159], ["Nb", "18f", 0.0277, 0.4289, 0.702], ["Ir", "3a", 0, 0, 0]], "relaxed_in": "r²SCAN", "starting_structure": "a calculated one from the Alexandria database"}, "ground_state": {"method": "r²SCAN", "program": "dft", "energy_above_hull_meV_per_atom": 107, "magnetic_order": "none"}, "notes_on_the_results": {"notes": ["The plasma frequency is 1.90 eV in the ab plane and 1.51 along c, with a root mean square of 1.78. On their own k-mesh, these sums have 0.74 states per eV and atom at the Fermi level.", "The resistivity times λ is 25.2 × 10⁻¹⁶ Ω m² in the ab plane and 38.2 along c, with a harmonic mean of 28.4."]}, "run_times": {"this_property": ["r²SCAN single point with band energies, 12 runs (19 atoms, 128 k-points): from 21 s (bands at 46 k-points) to 2.2 min (bands at 766 k-points) on 16 vCPUs, summing to 12 min.", "BoltzTraP2, band interpolation and Boltzmann transport, 5 runs (19 atoms, 14 bands): from 2 s (46 irreducible k-points) to 16 s (2,300 irreducible k-points) on 4 vCPUs (AMD EPYC), summing to 25 s.", "Together these used 3.2 vCPU-hours."]}}